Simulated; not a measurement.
{"formula": "NaZn(SO4)F", "space_group": "C2/c", "property": "refractive index and optical absorption", "method": {"name": "r²SCAN by independent particles, moved to HSE06's gap, without excitons, local fields, phonons or spin–orbit coupling", "program": "dft", "known_error": "In our tests on 54 crystals with direct gaps over 1.2 eV, it missed the refractive index measured below the gap by 3% on average, while Abbe numbers were about a quarter too high, and absorption near the edge was often only half the measured."}, "notes": ["The onsets share the error of HSE06's gap. In our tests on 19 crystals other than halides to which it gave over 6 eV, HSE06 missed the measured gap, mostly an edge of absorption, by 0.65 eV on average, and was usually too narrow.", "The remaining notes are on the crystal's structure and ground state.", "The gap in r²SCAN is typically 20 to 30% too narrow, by our tests."], "values": {"refractive_index_at_long_wavelengths": 1.59, "electronic_permittivity": 2.51, "refractive_index_at_589_nm": 1.6, "refractive_index_at_589_nm_by_polarisation": {"at 8° from a": 1.59, "nearly perpendicular to the ab plane": 1.6, "along b": 1.6}, "birefringence_at_long_wavelengths": 0.013, "birefringence_at_589_nm": 0.014, "abbe_number": 81, "onset_of_direct_absorption_at_1_per_μm_eV": 7.77, "onset_above_band_gap_eV": 1.11, "onset_of_direct_absorption_at_10_per_μm_eV": 8.6, "direct_absorption_at_589_nm_per_μm": 0, "efficiency_of_an_ideal_solar_cell_0.5_μm_thick_by_direct_absorption_percent": 0.0}, "structure": {"cell": {"a": 6.638, "b": 8.617, "c": 7.083, "beta": 114.08}, "sites": [["Na", "4e", 0, 0.3356, 0.25], ["Zn", "4a", 0, 0, 0], ["S", "4e", 0, 0.6799, 0.25], ["O", "8f", 0.1067, 0.2216, 0.6446], ["O", "8f", 0.1654, 0.4218, 0.9054], ["F", "4e", 0, 0.0852, 0.25]], "relaxed_in": "r²SCAN", "starting_structure": "a calculated one from the Materials Project"}, "ground_state": {"method": "r²SCAN", "program": "dft", "energy_above_hull_meV_per_atom": 0, "magnetic_order": "none"}, "notes_on_the_results": {"notes": ["Every transition is moved up by 1.37 eV, which makes the least direct gap 6.74 eV, as in HSE06. The band gap in HSE06 is 6.66 eV, and without phonons nothing is absorbed between the two.", "The transition across r²SCAN's least direct gap, at Γ, is forbidden or nearly so: its Kane energy 2|p|²/m is under 0.01 eV. The first transition at that point whose mean Kane energy is 1 eV or more lies 1.67 eV higher.", "Direct absorption that is under 1 per μm, but can still matter in a thick piece, begins at the least direct gap of 6.74 eV.", "Some polarisation reaches 1 per μm at 7.66 eV, and at 7.83 eV all of them do, a spread of 0.17 eV. The first polarisation lies at 11° from c and the last nearly perpendicular to the bc plane, 84° apart.", "Up to 14 eV, the mean ε₂, smoothed, has a peak of 3.9 at 11.5 eV."]}, "run_times": {"this_property": ["HSE06 single point with band energies (16 atoms, 30 k-points, bands at 6 k-points): 17 s on 16 vCPUs (AMD EPYC).", "r²SCAN single point with independent-particle optics, 2 runs (16 atoms, 100 k-points): 19 s (1 k-point for the optics, 29 empty bands) and 4.3 min (43 empty bands) on 4 vCPUs (AMD EPYC).", "Together these used 23 vCPU-minutes."]}}